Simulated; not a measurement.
{"formula": "C11H7ClFN3O", "space_group": "P-1", "property": "relaxed structure and formation energy", "method": {"name": "r²SCAN+rVV10", "program": "dft", "known_error": "On molecular and organic crystals with hydrogen in our tests, none with a Hubbard U, it put 14 formation energies 0.1 eV per atom below their measured enthalpies, and made volumes 5% too small, on average. Its competing phases and elements may have used any of our builds. Put on one zero, their energies agreed within 0.13 meV per atom in nine of ten, but about one magnetic run in fifty ended in another state."}, "notes": ["The hull is built from a list of measured and predicted phases of these elements, in the same method. Most of those were relaxed by a learned potential and then loosely by DFT, which in a few left the potential's cell as it was.", "The formation energy leaves out zero-point energy, which matters with so much hydrogen, and in our tests those of compounds rich in N–H bonds lay 0.06 to 0.19 eV per atom below their measured enthalpies.", "The cohesive energy is relative to free atoms, and not to free molecules.", "An organic compound can lie far above the hull and still keep, since its bonds change only over high barriers.", "The groups are judged by their atoms' distances, and leave out bonds to metals.", "A label such as C1 counts that element's sites, in the structure's order.", "The formation energy is relative to graphite, H₂ molecules, O₂ molecules, N₂ molecules, Cl₂ molecules and F₂ molecules.", "Our list of phases has no other structure of this formula, so none was compared.", "In a crystal of molecules, the gap in r²SCAN+rVV10 was typically 35 to 45% narrower than by G₀W₀ in our tests."], "structure": {"cell": {"a": 5.526, "b": 8.197, "c": 11.658, "alpha": 103.03, "beta": 93.31, "gamma": 105.1}, "sites": [["C", "2i", 0.037, 0.3752, 0.1545], ["C", "2i", 0.0435, 0.0572, 0.352], ["C", "2i", 0.0439, 0.0777, 0.748], ["C", "2i", 0.0574, 0.5074, 0.2558], ["C", "2i", 0.1465, 0.3519, 0.5732], ["C", "2i", 0.1396, 0.8837, 0.5853], ["C", "2i", 0.1488, 0.4908, 0.6804], ["C", "2i", 0.1895, 0.7542, 0.8807], ["C", "2i", 0.3044, 0.1445, 0.776], ["C", "2i", 0.3761, 0.6223, 0.72], ["C", "2i", 0.3985, 0.7554, 0.8206], ["H", "2i", 0.0851, 0.8692, 0.199], ["H", "2i", 0.193, 0.3717, 0.1031], ["H", "2i", 0.2337, 0.6105, 0.2818], ["H", "2i", 0.243, 0.1123, 0.3823], ["H", "2i", 0.2456, 0.7165, 0.4567], ["H", "2i", 0.4282, 0.1405, 0.1481], ["H", "2i", 0.4667, 0.3807, 0.331], ["O", "2i", 0.3432, 0.3262, 0.5402], ["N", "2i", 0.0877, 0.7445, 0.4859], ["N", "2i", 0.3874, 0.957, 0.6172], ["N", "2i", 0.4697, 0.0887, 0.7124], ["Cl", "2i", 0.4306, 0.3133, 0.9011], ["F", "2i", 0.2061, 0.8846, 0.9774]], "relaxed_in": "r²SCAN+rVV10", "before_relaxation": {"source": "a measured one from the Crystallography Open Database", "space_group": "P-1", "cell": {"a": 5.583, "b": 8.484, "c": 11.934, "alpha": 105.02, "beta": 93.98, "gamma": 104.71}, "sites": [["C", "2i", 0.0371, 0.3763, 0.1533], ["C", "2i", 0.0403, 0.0592, 0.3557], ["C", "2i", 0.0445, 0.0756, 0.7427], ["C", "2i", 0.0559, 0.5066, 0.2543], ["C", "2i", 0.1414, 0.3556, 0.5753], ["C", "2i", 0.1416, 0.8825, 0.5842], ["C", "2i", 0.1429, 0.4941, 0.6826], ["C", "2i", 0.181, 0.7527, 0.882], ["C", "2i", 0.3035, 0.1433, 0.7729], ["C", "2i", 0.363, 0.626, 0.7222], ["C", "2i", 0.3835, 0.7571, 0.8227], ["H", "2i", 0.0676, 0.8787, 0.2115], ["H", "2i", 0.1729, 0.3765, 0.1095], ["H", "2i", 0.2062, 0.597, 0.2804], ["H", "2i", 0.214, 0.1109, 0.3821], ["H", "2i", 0.2204, 0.7147, 0.4569], ["H", "2i", 0.4666, 0.1524, 0.1501], ["H", "2i", 0.4992, 0.3739, 0.3202], ["O", "2i", 0.3362, 0.3316, 0.5437], ["N", "2i", 0.0903, 0.7429, 0.4845], ["N", "2i", 0.3868, 0.9546, 0.6167], ["N", "2i", 0.4686, 0.0886, 0.713], ["Cl", "2i", 0.4264, 0.3142, 0.898], ["F", "2i", 0.1981, 0.8811, 0.9802]]}}, "values": {"formation_energy_eV_per_atom": -0.143, "energy_above_hull_meV_per_atom": 336, "cohesive_energy_eV_per_atom": 5.17, "band_gap_eV": 2.98, "gap_is_direct": false, "least_direct_gap_eV": 3.06, "density_g_per_cm3": 1.7, "volume_Å3_per_atom": 10.27, "magnetic_order": "none", "covalent_groups_of_non_metals_per_formula_unit": {"C11H7ClFN3O": 1}, "dimensions_of_bonding": 0, "is_polar": false, "nearest_neighbours_Å": {"H–N": 1.02, "C–H": 1.08, "C–O": 1.23, "C–N": 1.32, "N–N": 1.32, "C–F": 1.35, "C–C": 1.38, "C–Cl": 1.73}, "neighbours": {"C1, C2, C3, C4, C10 and C11": "1 H at 1.08 to 1.09 Å and 2 C at 1.38 to 1.40 Å (C–C–C 117 to 121°)", "C5": "1 O at 1.23 Å, 1 N at 1.38 Å and 1 C at 1.49 Å", "C6": "2 N at 1.34 and 1.39 Å and 1 C at 1.40 Å", "C7": "3 C (2 at 1.40 and 1 at 1.49 Å)", "C8": "1 F at 1.35 Å and 2 C at 1.38 Å", "C9": "1 N at 1.32 Å, 1 C at 1.39 Å (N–C–C 124°) and 1 Cl at 1.73 Å", "H1, H2, H3, H4, H6 and H7": "1 C at 1.08 to 1.09 Å", "H5": "1 N at 1.02 Å, facing 1 O at 2.39 Å (N–H···O 160°)", "O": "1 C at 1.23 Å", "N1": "1 H at 1.02 Å and 2 C at 1.38 and 1.39 Å (C–N–C 127°)", "N2 and N3": "1 N at 1.32 Å and 1 C at 1.32 to 1.34 Å (N–N–C 119 to 120°)", "Cl": "1 C at 1.73 Å", "F": "1 C at 1.35 Å"}, "lowest_mixture_of_other_formulas": [{"formula": "C", "share_of_atoms": 0.427}, {"formula": "NH4Cl", "space_group": "P-43m", "share_of_atoms": 0.25, "formation_energy_eV_per_atom": -0.706, "structure_is_from": "the Materials Project"}, {"formula": "NH4HF2", "space_group": "Pmna", "share_of_atoms": 0.167, "formation_energy_eV_per_atom": -1.183, "structure_is_from": "the Materials Project"}, {"formula": "C3H3O3N3", "space_group": "C2/c", "share_of_atoms": 0.083, "formation_energy_eV_per_atom": -0.711, "structure_is_from": "the Materials Project"}, {"formula": "N2", "space_group": "P4_2/mnm", "share_of_atoms": 0.042, "formation_energy_eV_per_atom": -0.047, "structure_is_from": "the Materials Project"}, {"formula": "CO2", "space_group": "Pa-3", "share_of_atoms": 0.031, "formation_energy_eV_per_atom": -1.384, "structure_is_from": "the Materials Project"}], "energy_above_that_mixture_meV_per_atom": 336}, "measured": ["Measured at 180 K: a = 5.583 Å, b = 8.484 Å, c = 11.934 Å, α = 105.02°, β = 93.98° and γ = 104.71° (Venturoni et al., Organic & biomolecular chemistry, 2010; COD 7153316). The relaxed volume is 5.7% smaller. In the measured cell, the relaxed fractional coordinates put every atom but H within 0.10 Å of its measured place, and every H within 0.24 Å. A measured place of H is often rough, above all where it was found with X-rays, which hardly see H and put it too near the atom that it is bonded to.", "Measured: volume 10.89 Å³/atom (180 K, diffraction)."], "notes_on_the_results": {"notes": ["DFT reaches this structure both by itself and after a learned potential has taken the relaxation's first steps. No distortion of lower symmetry was looked for, except any that an order of spins or orbitals brings, so the crystal may be unstable against one.", "Its volume ends 6% smaller than in the measured structure from which it began. The calculation leaves out thermal and zero-point expansion.", "The strongest bonds, judged by their lengths, form separate C₁₁H₇ON₃ClF groups, and the shortest contact between those is H–N at 2.26 Å. Between atoms other than H it is C–N at 3.18 Å.", "No moments survive from a start with parallel spins.", "The band gap is indirect, from the zone-boundary point k = (0, 0.5, 0) to the zone-boundary point k = (0.5, −0.5, 0.5). The least direct gap lies at the zone-boundary point k = (0, 0.5, 0). Here k is in the reciprocal axes of the conventional cell."]}, "run_times": {"relaxation_and_ground_state": ["The learned potential PET-MAD, first guess at the structure, which DFT may not use (48 atoms): 30 s on 4 vCPUs (AMD EPYC).", "r²SCAN+rVV10 single point, 2 runs (48 atoms, 24 k-points, spin-polarised): 8 to 26 s each on 16 vCPUs.", "r²SCAN+rVV10 relaxation, 5 runs (48 atoms): from 12 s (24 k-points, 2 steps) to 86 s (24 k-points, 16 steps) on 16 vCPUs (Intel Xeon), summing to 3.4 min.", "r²SCAN+rVV10 single point with band energies, 3 runs (48 atoms, 24 k-points): from 17 s (bands at 15 k-points) to 28 s (bands at 110 k-points) on 16 vCPUs (Intel Xeon), summing to 64 s.", "Together these used 82 vCPU-minutes."]}}